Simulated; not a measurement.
{"series": "Capture at the levels of Si_i in 3C-SiC", "what_changes": "the charge", "about": "These values are gathered from the members' own records, and the series may have further members that aren't given here. A pair of members is compared in the methods that have both. The methods disagree on it if two put it in opposite orders, each by more than any stated margin, and it's otherwise too close to tell if one is within that margin. Signs are counted likewise. A percentage is null where the mean size is within the margin. Agreement between methods doesn't show that they're right.", "quantities": [{"quantity": "the level above the valence band, in eV", "methods_and_checks": ["DFT, in supercells of 120 to 224 sites, with the screened hybrid HSE06, r²SCAN with 1/ε∞ of exact exchange (DD-r²SCAN), the middle-range hybrid HISS and plain r²SCAN. Each has its own band edges and its own curves, along the line between the two charges' minima. A small v is a vacancy. HSE06's levels passed their lab check, missing 55 measured ones, mostly in Si, Ge and GaN, by 0.13 eV on average (10% of the gap), while HISS's and r²SCAN's failed it. HSE06's differences within a host missed by 0.14 eV, nearly their own mean size, its only three in oxides were about 0.4 eV too shallow, and no gate oxide or silicon nitride was checked."], "members": [{"member": "(+4/+3)", "note": "Its own record has further notes.", "HSE06": 1.44, "DD-r²SCAN": 1.65, "HISS": 1.92, "r²SCAN": 0.98}, {"member": "(+3/+2)", "note": "Its own record has further notes.", "HSE06": 1.72, "DD-r²SCAN": 1.95, "HISS": 2.22, "r²SCAN": 1.26}, {"member": "(+1/0)", "note": "+1 is never the stable charge.", "HSE06": 1.52, "DD-r²SCAN": 1.71, "HISS": 1.9, "r²SCAN": 1.12}], "agreement": {"margin": 0.03, "all methods": {"on_each_member's_sign": {"disagree": 0}, "on_each_pair's_order": {"disagree": 0}}, "DD-r²SCAN against HSE06": {"on_each_member's_sign": {"disagree": 0}, "on_each_pair's_order": {"disagree": 0}, "mean_difference": 0.21, "mean_absolute_difference_as_percent_of_the_mean_size": 13.5, "mean_absolute_difference_in_changes_between_members_as_percent_of_their_mean_size": 14.3}, "HISS against HSE06": {"on_each_member's_sign": {"disagree": 0}, "on_each_pair's_order": {"disagree": 0}, "mean_difference": 0.453, "mean_absolute_difference_as_percent_of_the_mean_size": 29.1, "mean_absolute_difference_in_changes_between_members_as_percent_of_their_mean_size": 42.9}, "r²SCAN against HSE06": {"on_each_member's_sign": {"disagree": 0}, "on_each_pair's_order": {"disagree": 0}, "mean_difference": -0.44, "mean_absolute_difference_as_percent_of_the_mean_size": 28.2, "mean_absolute_difference_in_changes_between_members_as_percent_of_their_mean_size": 21.4}}}, {"quantity": "the mean of the two charges' relaxation energies, in eV", "methods_and_checks": ["DFT, in supercells of 120 to 224 sites, with the screened hybrid HSE06, r²SCAN with 1/ε∞ of exact exchange (DD-r²SCAN), the middle-range hybrid HISS and plain r²SCAN. Each has its own band edges and its own curves, along the line between the two charges' minima. A small v is a vacancy. These missed their lab check: 20 in HSE06, mostly in GaN, were too large by 0.17 eV on average (53% of their mean), as an offset and not a factor, though changes within a host were good to 28%."], "members": [{"member": "(+4/+3)", "note": "Its own record has further notes.", "HSE06": 0.13, "r²SCAN": 0.13}, {"member": "(+3/+2)", "note": "Its own record has further notes.", "HSE06": 0.13, "DD-r²SCAN": 0.14, "HISS": 0.14, "r²SCAN": 0.12}, {"member": "(+1/0)", "note": "+1 is never the stable charge.", "r²SCAN": 0.27}]}, {"quantity": "the classical barrier to capturing an electron, in eV, where the level is in the gap and the curves give one under 2.5", "methods_and_checks": ["DFT, in supercells of 120 to 224 sites, with the screened hybrid HSE06, r²SCAN with 1/ε∞ of exact exchange (DD-r²SCAN), the middle-range hybrid HISS and plain r²SCAN. Each has its own band edges and its own curves, along the line between the two charges' minima. A small v is a vacancy. These missed their lab check: half of 16 in HSE06 were 0.12 to 2.3 eV where the measured activation energy is under 0.09, so a high one doesn't show that the real capture is slow."], "members": [{"member": "(+4/+3)", "note": "Its own record has further notes. HSE06's, DD-r²SCAN's, HISS's and r²SCAN's rest on an extended curve."}, {"member": "(+3/+2)", "note": "Its own record has further notes. HSE06's, DD-r²SCAN's, HISS's and r²SCAN's rest on an extended curve."}, {"member": "(+1/0)", "note": "+1 is never the stable charge."}]}, {"quantity": "the classical barrier to capturing a hole, in eV, where the level is in the gap and the curves give one under 2.5", "methods_and_checks": ["DFT, in supercells of 120 to 224 sites, with the screened hybrid HSE06, r²SCAN with 1/ε∞ of exact exchange (DD-r²SCAN), the middle-range hybrid HISS and plain r²SCAN. Each has its own band edges and its own curves, along the line between the two charges' minima. A small v is a vacancy. These missed their lab check: half of 16 in HSE06 were 0.12 to 2.3 eV where the measured activation energy is under 0.09, so a high one doesn't show that the real capture is slow."], "members": [{"member": "(+4/+3)", "note": "Its own record has further notes. DD-r²SCAN's rests on an extended curve."}, {"member": "(+3/+2)", "note": "Its own record has further notes. HSE06's is over 2.5. r²SCAN's rests on an extended curve."}, {"member": "(+1/0)", "note": "+1 is never the stable charge. HSE06's, DD-r²SCAN's and HISS's rest on an extended curve."}]}]}